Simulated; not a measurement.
{"formula": "Cs3Ag2CoCl9", "space_group": "P-3m1", "property": "relaxed structure and formation energy", "method": {"name": "r²SCAN+U+rVV10 (U = 2.3 eV on Co)", "program": "dft", "known_error": "On oxides and halides with a U in our tests, it missed measured formation enthalpies by 0.03 eV per atom and volumes by 2% on average. Its competing phases and elements may have used any of our builds. Put on one zero, their energies agreed within 0.13 meV per atom in nine of ten, but about one magnetic run in fifty ended in another state."}, "notes": ["A learned potential took the relaxation's first steps, and DFT finished it. No distortion of lower symmetry was looked for, except any that an order of spins or orbitals brings, so the crystal may be unstable against one.", "The hull is built from a list of measured and predicted phases of these elements, in the same method. Most of those were relaxed by a learned potential and then loosely by DFT, which in a few left the potential's cell as it was.", "The energies of the metals with a U, and of O₂, F₂ and Cl₂, each have a shift that is fitted to measured formation enthalpies.", "The states at the Fermi level are averaged over about 0.1 eV.", "A label such as Cs1 counts that element's sites, in the structure's order.", "The formation energy is relative to bcc Cs, fcc Ag, Co's fitted energy and Cl₂'s fitted energy.", "Our list of phases has no other structure of this formula, so none was compared.", "r²SCAN+U+rVV10 can choose the wrong magnetic order, or give one to a crystal that really has none."], "caution": "Some of these results are doubtful; see the notes after them.", "structure": {"cell": {"a": 7.156, "c": 8.766}, "sites": [["Cs", "1a", 0, 0, 0], ["Cs", "2d", "1/3", "2/3", 0.3352], ["Ag", "2d", "1/3", "2/3", 0.8307], ["Co", "1b", 0, 0, 0.5], ["Cl", "3e", 0.5, 0, 0], ["Cl", "6i", 0.161, 0.839, 0.6602]], "relaxed_in": "r²SCAN+U+rVV10 (U = 2.3 eV on Co)", "before_relaxation": {"source": "a calculated one from the Alexandria database", "space_group": "P-3m1", "cell": {"a": 7.296, "c": 8.887}, "sites": [["Cs", "1a", 0, 0, 0], ["Cs", "2d", "1/3", "2/3", 0.3279], ["Ag", "2d", "1/3", "2/3", 0.8279], ["Co", "1b", 0, 0, 0.5], ["Cl", "3e", 0.5, 0, 0], ["Cl", "6i", 0.1501, 0.8499, 0.6495]]}}, "values": {"formation_energy_eV_per_atom": -1.407, "energy_above_hull_meV_per_atom": 28, "band_gap_eV": 0.0, "states_at_fermi_level_per_eV_per_atom": 0.27, "unenhanced_sommerfeld_coefficient_mJ_per_K2_per_mol_of_atoms": 0.63, "density_g_per_cm3": 4.24, "volume_Å3_per_atom": 25.91, "magnetic_order": "antiferromagnetic", "kind_of_order_is_decided_in_this_method": true, "net_moment_μB_per_formula_unit": 0.0, "dimensions_of_bonding": 3, "is_polar": false, "nearest_neighbours_Å": {"Co–Cl": 2.44, "Ag–Cl": 2.54, "Cs–Cl": 3.56}, "neighbours": {"Cs1": "12 Cl (6 at 3.58 and 6 at 3.59 Å) [CsCl₁₂ cuboctahedron]", "Cs2": "12 Cl (3 at 3.56, 6 at 3.58 and 3 at 3.59 Å) [CsCl₁₂ cuboctahedron]", "Ag": "6 Cl (3 at 2.54 and 3 at 2.61 Å) [AgCl₆ octahedron]", "Co": "6 Cl at 2.44 Å [CoCl₆ octahedron]", "Cl1": "2 Ag at 2.54 Å (180° apart) and 4 Cs (2 at 3.58 and 2 at 3.59 Å)", "Cl2": "1 Co at 2.44 Å, 1 Ag at 2.61 Å (Co–Cl–Ag 180°) and 4 Cs (1 at 3.56, 2 at 3.58 and 1 at 3.59 Å)"}, "lowest_mixture_of_other_formulas": [{"formula": "CsAgCl3", "space_group": "I4/mmm", "share_of_atoms": 0.667, "formation_energy_eV_per_atom": -1.346, "structure_is_from": "the Materials Project"}, {"formula": "CsCoCl3", "space_group": "P6_3/mmc", "share_of_atoms": 0.333, "formation_energy_eV_per_atom": -1.615, "structure_is_from": "the Materials Project"}], "energy_above_that_mixture_meV_per_atom": 28}, "notes_on_the_results": {"notes": ["Through its 6 Cl, Ag shares corners with 3 Ag (Ag–Cl–Ag 180°) and 3 Co. Through its 6 Cl, Co shares corners with 6 Ag. That count leaves out Cs.", "Occupations of the d shells' natural orbitals, out of 1 for each spin, with U = 2.3 eV on Co: Co, majority 1.00 × 3, 0.97 × 2 and minority 0.99 × 2, 0.15 × 2, 0.04.", "The electrons with a U may settle in several states, and this is the lowest that a search found in this cell.", "Its Fermi level lies about 0.4 eV below a gap of about 2.0 eV, with 4 holes between them for every 30 atoms.", "The crystal comes out as a metal with its U, which suits insulators: a U favours moments, and an order of charges or orbitals that would open a gap can be missed."]}, "run_times": {"relaxation_and_ground_state": ["The learned potential PET-OMat, first guess at the structure, which DFT may not use (15 atoms): 11 s on 4 vCPUs (AMD EPYC).", "r²SCAN+U+rVV10 single point, 7 runs: from 13 s (15 atoms, 4×4×4 k-mesh, light settings) to 46 s (30 atoms, 9 k-points, spin-polarised, light settings) on 4 vCPUs (Intel Xeon), summing to 3.8 min.", "r²SCAN+U+rVV10 single point, 16 runs (spin-polarised): from 8 s (15 atoms, 4×4×4 k-mesh, light settings) to 4.9 min (60 atoms, 96 k-points) on 16 vCPUs, summing to 12 min.", "r²SCAN+U+rVV10 search for the lowest filling of the orbitals, 2 runs (spin-polarised, light settings): 63 s (30 atoms, 4 k-points) and 2.1 min (15 atoms, 9 k-points) on 4 vCPUs (Intel Xeon).", "r²SCAN+U+rVV10 relaxation (15 atoms, 5×5×5 k-mesh, spin-polarised, 6 steps): 23 s on 16 vCPUs (Intel Xeon).", "r²SCAN+U+rVV10 single point with band energies (30 atoms, 192 k-points, bands at 51 k-points, spin-polarised): 2.2 min on 16 vCPUs (Intel Xeon).", "Together these used 4.4 vCPU-hours."]}}